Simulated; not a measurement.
{"formula": "Sr6PdAu2", "space_group": "Pnnm", "property": "Mössbauer parameters", "of": {"nucleus": "197Au"}, "method": {"name": "r²SCAN", "program": "dft", "known_error": "Those of linear gold(I) were 11 to 38% too small, and those of square-planar gold(III) up to 1.9 mm/s off, most of all where the measured one is near zero."}, "notes": ["Spin–orbit coupling is left out, which can move the gradients at and beside Au. In our tests it moved some heavy elements' by next to nothing, and Bi's in Bi₂Se₃ by over half.", "The line was fitted to shifts from −1.47 to +2.45 mm/s, so one outside that range may be further off."], "values": {"sites": {"Au": {"isomer_shift_mm_per_s": null, "quadrupole_splitting_mm_per_s": 0.52, "Vzz_1e21_V_per_m2": 4.75, "asymmetry": 0.39, "Vzz_axis": "at 51° to its shortest bond (to Sr)"}}}, "structure": {"cell": {"a": 7.247, "b": 7.706, "c": 13.226}, "sites": [["Sr", "4g", 0.2289, 0.3298, 0], ["Sr", "8h", 0.2406, 0.8354, 0.1619], ["Pd", "2a", 0, 0, 0], ["Au", "4f", 0, 0.5, 0.1763]], "relaxed_in": "r²SCAN", "starting_structure": "a calculated one from the Alexandria database"}, "ground_state": {"method": "r²SCAN", "program": "dft", "energy_above_hull_meV_per_atom": 16, "magnetic_order": "none", "kind_of_order_is_decided_in_this_method": false}, "notes_on_the_results": {"notes": ["The parameters are for atoms at rest. Velocities are for the γ ray of 77.3 keV. The splitting has the sign of eQVzz, for the ground level's tabulated quadrupole moment Q of +547 mb (Stone, IAEA, INDC(NDS)-0833, 2021).", "At Au the isomer shift comes out as +8.62 mm/s.", "By Löwdin's projections in the DFT code, Au's d orbitals hold 9.69 electrons, and dxy + dx²−y² − (dxz + dyz)/2 − dz² is 0.00, with z along the axis of Vzz. These counts move charge from anions to cations, so they compare only between sites with like neighbours, and to about 0.03 electron. A positive imbalance makes Vzz more positive, but uneven p orbitals, which aren't counted, often outweigh it.", "The isomer shift is against a source in Pt, from the density at the nucleus by a straight line that is fitted to the measured shifts of 12 sites. It misses those by nearly a fifth of their range, so the shift isn't given as a value."]}, "run_times": {"this_property": ["r²SCAN single point with electric field gradients (18 atoms, 280 k-points): 2.9 min on 4 vCPUs (Intel Xeon).", "r²SCAN single point with electric field gradients on a coarser k-mesh as a check (18 atoms, 120 k-points): 61 s on 4 vCPUs (Intel Xeon).", "r²SCAN single point (18 atoms, 120 k-points): 26 s on 16 vCPUs (AMD EPYC).", "Together these used 23 vCPU-minutes."]}}